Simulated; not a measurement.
{"formula": "CeTe3", "space_group": "Cmcm", "property": "relaxed structure and ground state", "method": {"name": "optB86b-vdW", "program": "VASP 6.6.1", "in_general": "The crystal is relaxed with density functional theory in VASP, a plane-wave PAW code, using optB86b-vdW, a nonlocal van der Waals functional, with spin. DFT starts from a learned potential's guess (PET-MAD or PET-OMat) where that lies near the starting structure, and from the starting structure too where the guess goes far. A few collinear magnetic orders are tried wherever a moment survives, and the relaxation keeps the starting symmetry unless such an order lowers it. All this is at 0 K, for perfectly ordered crystals, without zero-point energy, spin–orbit coupling or a Hubbard U. VASP gives the energies, forces and stresses, and our own optimiser moves the atoms and the cell, with the stress corrected for the finite cutoff.", "caveats": ["A partly filled f shell can have several states, which VASP didn't search, so this one may not be the lowest. We haven't tested this functional against measurements on such crystals.", "The ground state's runs didn't search the filling of the open d or f shell, so a state of lower energy, perhaps with a gap, may have been missed."]}, "notes": ["Ce's 4f electrons are in the valence. Functionals often place such levels poorly, and we haven't tested optB86b-vdW on them.", "A partly filled f shell can have several states, which VASP didn't search, so this one may not be the lowest. We haven't tested this functional against measurements on such crystals."], "caution": "Some of these results are doubtful; see the notes after them.", "structure": {"cell": {"a": 4.409, "b": 25.328, "c": 4.41}, "sites": [["Ce", "4c", 0, 0.1675, 0.25], ["Te", "4c", 0, 0.2965, 0.25], ["Te", "4c", 0, 0.5717, 0.25], ["Te", "4c", 0, 0.9286, 0.25]], "relaxed_in": "optB86b-vdW", "starting_structure": "a calculated one from the Materials Project", "before_relaxation": {"space_group": "Cmcm", "cell": {"a": 4.391, "b": 26.255, "c": 4.393}, "sites": [["Ce", "4c", 0, 0.1689, 0.25], ["Te", "4c", 0, 0.2951, 0.25], ["Te", "4c", 0, 0.5741, 0.25], ["Te", "4c", 0, 0.9261, 0.25]]}}, "values": {"volume_Å3_per_atom": 30.78, "density_g_per_cm3": 7.05, "formation_energy_eV_per_atom": -0.988, "band_gap_eV": 0.0, "magnetic_order": "ferromagnetic", "net_spin_moment_μB_per_formula_unit": 0.62, "largest_atomic_spin_moment_μB": 0.68}, "notes_on_the_results": {"notes": ["Relaxed CeTe₃: space group Cmcm, 8 atoms in the primitive cell, 30.78 Å³ per atom, 7.05 g/cm³", "Neighbours: Ce has 9 Te (4 at 3.25, 1 at 3.27 and 4 at 3.28 Å). Te1 has 5 Ce (4 at 3.25 and 1 at 3.27 Å). Te2 has 4 Te at 3.12 Å and 2 Ce at 3.28 Å. Te3 has 4 Te at 3.12 Å and 2 Ce at 3.28 Å.", "The strongest bonds, judged by their lengths, form layers, and the shortest contact between those is Te–Te at 4.24 Å.", "Formation energy: −0.988 eV per atom, from fcc Ce (space group Fm-3m) and trigonal Te (space group P3_121).", "Magnetism: undecided, since the states that were compared may fill their orbitals differently. The results here are for the one that ends lowest, which is ferromagnetic, with a net moment of 0.62 μB per formula unit (μ₀M = 0.059 T). The pairs that Te bridges at over 140° are Ce–Te–Ce at 6.24 Å (147°). The moments within atomic spheres, whose radii are about 0.4 of each atom's shortest bond and so grow with it, are Ce 0.68, Te1 −0.04 μB.", "This is the lowest state found from nine collinear starts. On the structure to which parallel spins first relaxed, rougher runs with fewer k-points give the states these energies in meV per Ce, by the share of Ce–Ce pairs that are opposed: all at 4.32 Å, all at 4.43 Å, half at 5.17 Å, none at 6.19 Å and half at 8.65 Å, −19.4; none at 4.32 Å, none at 4.43 Å, all at 5.17 Å, none at 6.19 Å and all at 8.65 Å, −16.6; none at 4.32 Å, none at 4.43 Å, all at 5.17 Å, none at 6.19 Å and none at 8.65 Å, −16.5; none at 4.32 Å, none at 4.43 Å, none at 5.17 Å, none at 6.19 Å and all at 8.65 Å, −14.8; parallel, 0; none at 4.32 Å, all at 4.43 Å, half at 5.17 Å, all at 6.19 Å and none at 8.65 Å, +6.7. With each relaxed and with the full k-points, the best other state lies 7.9 meV per Ce higher. The list leaves out further states, from +6.7 up.", "The list has an opposed order 19.4 meV per Ce below parallel spins, and no final run has, so they probably reached different fillings of the orbitals. The order is in doubt, and the difference isn't counted as a coupling of the spins.", "Band gap (optB86b-vdW): none, so it is a metal. The density of states at the Fermi level, averaged over about 0.1 eV, is 1.57 per eV per atom. Its spin polarisation is 83%, in favour of the majority spin."], "on_the_method": {"caveats": ["The list has an opposed order 19.4 meV per Ce below parallel spins, and no final run has, so they probably reached different fillings of the orbitals.", "The order is in doubt, and the difference isn't counted as a coupling of the spins."]}}, "run_times": {"this_calculation": ["VASP, optB86b-vdW single point, 7 runs (8 atoms, light settings): from 58 s (96 k-points) to 4.7 min (160 k-points, spin-polarised) on 16 vCPUs, summing to 19 min.", "VASP, optB86b-vdW single point, 7 runs (16 atoms, spin-polarised): from 4.3 min (50 k-points, light settings) to 19 min (48 k-points, light settings) on 32 vCPUs, summing to 59 min.", "The learned potential PET-OMat, finite-difference Hessian to precondition DFT's relaxation, 5 runs: from 7 s (8 atoms) to 13 s (16 atoms) on 4 vCPUs, summing to 48 s.", "VASP, optB86b-vdW relaxation, 3 runs (8 atoms, spin-polarised): from 21 min (196 k-points, 5 steps) to 28 min (96 k-points, 7 steps) on 16 vCPUs (AMD EPYC), summing to 75 min.", "VASP, optB86b-vdW relaxation, 2 runs (16 atoms, spin-polarised): 42 min (120 k-points, 4 steps) and 56 min (98 k-points, 7 steps) on 32 vCPUs (Intel Xeon).", "VASP, optB86b-vdW single point with band energies (8 atoms, 196 k-points, bands at 96 k-points, spin-polarised): 4.5 min on 16 vCPUs (Intel Xeon).", "Together these used 110 vCPU-hours."]}}